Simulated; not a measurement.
{"formula": "HfV2O6", "space_group": "C2/m", "property": "relaxed structure and formation energy", "method": {"name": "r²SCAN+U (U = 1 eV on V)", "program": "dft", "known_error": "On oxides and halides with a U in our tests, it missed measured formation enthalpies by 0.03 eV per atom and volumes by 1% on average. Its competing phases and elements may have used any of our builds. Put on one zero, their energies agreed within 0.13 meV per atom in nine of ten, but about one magnetic run in fifty ended in another state."}, "notes": ["A learned potential took the relaxation's first steps, and DFT finished it. No distortion of lower symmetry was looked for, except any that an order of spins or orbitals brings, so the crystal may be unstable against one.", "The values with spin–orbit coupling rest on a further run, with no atom moved and the spins started along c. All the others leave it out.", "The hull is built from a list of measured and predicted phases of these elements, in the same method. Most of those were relaxed by a learned potential and then loosely by DFT, which in a few left the potential's cell as it was.", "The energies of the metals with a U, and of O₂, F₂ and Cl₂, each have a shift that is fitted to measured formation enthalpies.", "A label such as O1 counts that element's sites, in the structure's order.", "The formation energy is relative to hcp Hf, V's fitted energy and O₂'s fitted energy.", "Our list of phases has no other structure of this formula, so none was compared.", "Its gap is called direct or indirect in the zone of the magnetic cell, which is twice as large as the crystal's primitive cell and folds its bands.", "In our tests on six oxides and oxyhalides of Ti or V with one d electron, the gap in r²SCAN with a U was 0.1 to 0.7 eV too narrow in three, but about 0.8 too wide in the three whose measured gaps are only 0.1 to 0.2 eV.", "r²SCAN+U can choose the wrong magnetic order, or give one to a crystal that really has none.", "A U can give moments to a compound with one d electron that really has none, as it does the metal SrVO₃, and VO₂, whose ions really pair."], "caution": "Some of these results are doubtful; see the notes after them.", "values": {"formation_energy_eV_per_atom": -2.887, "energy_above_hull_meV_per_atom": 57, "band_gap_eV": 1.41, "gap_is_direct": false, "least_direct_gap_eV": 1.46, "density_g_per_cm3": 5.1, "volume_Å3_per_atom": 13.61, "magnetic_order": "antiferromagnetic", "kind_of_order_is_decided_in_this_method": true, "net_moment_μB_per_formula_unit": 0.0, "formation_energy_with_spin_orbit_eV_per_atom": -2.885, "band_gap_with_spin_orbit_eV": 1.41, "dimensions_of_bonding": 3, "is_polar": false, "nearest_neighbours_Å": {"V–O": 1.68, "Hf–O": 2.07}, "neighbours": {"Hf": "6 O (2 at 2.07 and 4 at 2.12 Å) [HfO₆ octahedron, angles 74 to 106°]", "V": "5 O (1 at 1.68 and 4 at 1.89 to 1.97 Å) [distorted VO₅ square pyramid]", "O1": "1 V at 1.68 Å and 1 Hf at 2.07 Å (V–O–Hf 161°)", "O2": "3 V (2 at 1.89 and 1 at 1.97 Å)", "O3": "1 V at 1.91 Å and 2 Hf at 2.12 Å"}, "shortest_distances_of_other_pairs_Å": {"V–V": 3.01, "Hf–Hf": 3.39, "Hf–V": 3.61}, "lowest_mixture_of_other_formulas": [{"formula": "VO2", "space_group": "P2_1/c", "share_of_atoms": 0.667, "formation_energy_eV_per_atom": -2.465, "structure_is_from": "our own calculations"}, {"formula": "HfO2", "space_group": "P2_1/c", "share_of_atoms": 0.333, "formation_energy_eV_per_atom": -3.9, "structure_is_from": "the Materials Project"}], "energy_above_that_mixture_meV_per_atom": 57}, "structure": {"cell": {"a": 10.33, "b": 3.385, "c": 7.069, "beta": 97.7}, "sites": [["Hf", "2a", 0, 0, 0], ["V", "4i", 0.2534, 0, 0.677], ["O", "4i", 0.1188, 0, 0.7857], ["O", "4i", 0.1926, 0, 0.4003], ["O", "4i", 0.397, 0, 0.8784]], "relaxed_in": "r²SCAN+U (U = 1 eV on V)", "before_relaxation": {"source": "a calculated one from the Alexandria database", "space_group": "C2/m", "cell": {"a": 10.523, "b": 3.401, "c": 7.188, "beta": 96.18}, "sites": [["Hf", "2a", 0, 0, 0], ["V", "4i", 0.2606, 0, 0.6788], ["O", "4i", 0.1294, 0, 0.8017], ["O", "4i", 0.1866, 0, 0.4079], ["O", "4i", 0.405, 0, 0.8722]]}}, "notes_on_the_results": {"notes": ["Through its 6 O, Hf shares edges with 2 Hf, and corners with 6 V. Through its 5 O, V shares edges with 2 V, and corners with 3 Hf and 2 V (V–O–V 128°).", "Occupations of the d shells' natural orbitals, out of 1 for each spin, with U = 1 eV on V: V, majority 0.98, 0.32, 0.29, 0.28, 0.27 and minority 0.28, 0.26, 0.24, 0.21, 0.09.", "The electrons with a U may settle in several states, and this is the lowest that a search found in this cell."]}, "run_times": {"relaxation_and_ground_state": ["The learned potential PET-OMat, first guess at the structure, which DFT may not use (9 atoms): 7 s on 4 vCPUs (Intel Xeon).", "r²SCAN+U single point, 18 runs: from 7 s (9 atoms, 96 k-points, spin-polarised) to 77 s (36 atoms, 24 k-points, spin-polarised, light settings) on 4 vCPUs, summing to 6.2 min.", "r²SCAN+U single point, 5 runs (18 atoms, spin-polarised): from 7 s (48 k-points, light settings) to 20 s (192 k-points) on 16 vCPUs (AMD EPYC), summing to 55 s.", "r²SCAN+U search for the lowest filling of the orbitals, 2 runs (spin-polarised, light settings): 4 s (18 atoms, 12 k-points) and 8 s (9 atoms, 24 k-points) on 4 vCPUs.", "r²SCAN+U relaxation (9 atoms, 96 k-points, spin-polarised, 9 steps): 33 s on 4 vCPUs (Intel Xeon 6975P-C).", "r²SCAN+U single point with band energies, 3 runs (18 atoms, spin-polarised): from 20 s (24 k-points, bands at 13 k-points) to 3.6 min (192 k-points, bands at 99 k-points) on 4 vCPUs (AMD EPYC), summing to 4.9 min.", "r²SCAN+U single point with band energies (18 atoms, 192 k-points, bands at 15 k-points, spin-polarised): 4 s on one H100 GPU.", "r²SCAN+U+SOC single point with band energies (18 atoms, 24 k-points, bands at 13 k-points): 50 s on 16 vCPUs (AMD EPYC).", "Together these used 76 vCPU-minutes and 4 s of an H100."]}}